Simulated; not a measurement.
{"series": "Two layers of GaS, parallel", "what_changes": "the biaxial strain", "about": "These values are gathered from the members' own records, and the series may have further members that aren't given here. A pair of members is compared in the methods that have both. The methods disagree on it if two put it in opposite orders, each by more than any stated margin, and it's otherwise too close to tell if one is within that margin. Signs are counted likewise. A percentage is null where the mean size is within the margin. Agreement between methods doesn't show that they're right.", "quantities": [{"quantity": "the size of the change in the potential's step between the two hollow stackings, in mV", "methods_and_checks": ["Plane-wave PAW DFT in VASP, for free-standing layers with static nuclei, each in its method's own structure. Any values in HSE06 or the RPA are instead single points on the r²SCAN+rVV10 structures. Each layer's type of structure is assumed, and it may never have been made in that form. r²SCAN+rVV10's steps are 10% off measured ones in bilayers and 20% in thicker stacks, for BN and dichalcogenides. It puts MoS₂'s above those of WS₂, MoSe₂ and WSe₂, where the one study of all four puts it lowest. Barriers, binding energies and gaps weren't checked against measurements, and the one wall's width that was is 51% too large. "], "members": [{"member": "−4% strain", "r²SCAN+rVV10": 24.6, "LDA": 45.9, "HSE06-D3(BJ)": 20.5}, {"member": "−2% strain", "r²SCAN+rVV10": 24.7, "LDA": 49.8, "HSE06-D3(BJ)": 19.1}, {"member": "0% strain", "r²SCAN+rVV10": 20.5, "LDA": 46.7, "HSE06-D3(BJ)": 14.0}, {"member": "+2% strain", "r²SCAN+rVV10": 9.5, "LDA": 34.1, "HSE06-D3(BJ)": 2.4}, {"member": "+4% strain", "r²SCAN+rVV10": 8.9, "LDA": 10.8, "HSE06-D3(BJ)": 16.8}], "agreement": {"margin": 1.0, "all methods": {"on_each_member's_sign": {"disagree": 0, "too_close_to_tell": 1}, "on_each_pair's_order": {"agree": 6, "disagree": 3, "too_close_to_tell": 1}}, "LDA against r²SCAN+rVV10": {"on_each_member's_sign": {"agree": 5, "disagree": 0}, "on_each_pair's_order": {"agree": 7, "disagree": 0, "too_close_to_tell": 3}, "mean_difference": 19.8, "mean_absolute_difference_as_percent_of_the_mean_size": 112.4, "mean_absolute_difference_in_changes_between_members_as_percent_of_their_mean_size": 112.2}, "HSE06-D3(BJ) against r²SCAN+rVV10": {"on_each_member's_sign": {"agree": 5, "disagree": 0}, "on_each_pair's_order": {"agree": 7, "disagree": 1}, "mean_difference": -3.08, "mean_absolute_difference_as_percent_of_the_mean_size": 35.4, "mean_absolute_difference_in_changes_between_members_as_percent_of_their_mean_size": 69.4}}}, {"quantity": "the barrier to sliding out of the lower hollow, in meV per cell"}, {"quantity": "the binding energy, in meV/Å²"}, {"quantity": "the spacing in the lower hollow, in Å", "methods_and_checks": ["Plane-wave PAW DFT in VASP, for free-standing layers with static nuclei, each in its method's own structure. Any values in HSE06 or the RPA are instead single points on the r²SCAN+rVV10 structures. Each layer's type of structure is assumed, and it may never have been made in that form. r²SCAN+rVV10's steps are 10% off measured ones in bilayers and 20% in thicker stacks, for BN and dichalcogenides. It puts MoS₂'s above those of WS₂, MoSe₂ and WSe₂, where the one study of all four puts it lowest. Barriers, binding energies and gaps weren't checked against measurements, and the one wall's width that was is 51% too large. "], "members": [{"member": "−4% strain", "r²SCAN+rVV10": 3.239, "LDA": 3.08}, {"member": "−2% strain", "r²SCAN+rVV10": 3.219, "LDA": 3.049}, {"member": "0% strain", "r²SCAN+rVV10": 3.184, "LDA": 3.01}, {"member": "+2% strain", "r²SCAN+rVV10": 3.169, "LDA": 2.979}, {"member": "+4% strain", "r²SCAN+rVV10": 3.12, "LDA": 2.93}], "agreement": {"margin": 0.005, "all methods": {"on_each_member's_sign": {"agree": 5, "disagree": 0}, "on_each_pair's_order": {"agree": 10, "disagree": 0}}, "LDA against r²SCAN+rVV10": {"on_each_member's_sign": {"agree": 5, "disagree": 0}, "on_each_pair's_order": {"agree": 10, "disagree": 0}, "mean_difference": -0.177, "mean_absolute_difference_as_percent_of_the_mean_size": 5.5, "mean_absolute_difference_in_changes_between_members_as_percent_of_their_mean_size": 28.5}}}, {"quantity": "the gap in the hollow that is lower in r²SCAN+rVV10, in eV", "methods_and_checks": ["Plane-wave PAW DFT in VASP, for free-standing layers with static nuclei, each in its method's own structure. Any values in HSE06 or the RPA are instead single points on the r²SCAN+rVV10 structures. Each layer's type of structure is assumed, and it may never have been made in that form. r²SCAN+rVV10's steps are 10% off measured ones in bilayers and 20% in thicker stacks, for BN and dichalcogenides. It puts MoS₂'s above those of WS₂, MoSe₂ and WSe₂, where the one study of all four puts it lowest. Barriers, binding energies and gaps weren't checked against measurements, and the one wall's width that was is 51% too large. "], "members": [{"member": "−4% strain", "r²SCAN+rVV10": 2.671, "LDA": 2.25, "HSE06": 3.156}, {"member": "−2% strain", "r²SCAN+rVV10": 2.576, "LDA": 2.164, "HSE06": 3.046}, {"member": "0% strain", "r²SCAN+rVV10": 2.38, "LDA": 1.958, "HSE06": 2.857}, {"member": "+2% strain", "r²SCAN+rVV10": 2.212, "LDA": 1.776, "HSE06": 2.695}, {"member": "+4% strain", "r²SCAN+rVV10": 1.753, "LDA": 1.318, "HSE06": 2.24}], "agreement": {"margin": 0.02, "all methods": {"on_each_member's_sign": {"agree": 5, "disagree": 0}, "on_each_pair's_order": {"agree": 10, "disagree": 0}}, "LDA against r²SCAN+rVV10": {"on_each_member's_sign": {"agree": 5, "disagree": 0}, "on_each_pair's_order": {"agree": 10, "disagree": 0}, "mean_difference": -0.425, "mean_absolute_difference_as_percent_of_the_mean_size": 18.3, "mean_absolute_difference_in_changes_between_members_as_percent_of_their_mean_size": 2.8}, "HSE06 against r²SCAN+rVV10": {"on_each_member's_sign": {"agree": 5, "disagree": 0}, "on_each_pair's_order": {"agree": 10, "disagree": 0}, "mean_difference": 0.48, "mean_absolute_difference_as_percent_of_the_mean_size": 20.7, "mean_absolute_difference_in_changes_between_members_as_percent_of_their_mean_size": 1.9}}}, {"quantity": "a lone shear wall's width in the continuum model, in nm", "methods_and_checks": ["Plane-wave PAW DFT in VASP, for free-standing layers with static nuclei, each in its method's own structure. Any values in HSE06 or the RPA are instead single points on the r²SCAN+rVV10 structures. Each layer's type of structure is assumed, and it may never have been made in that form. r²SCAN+rVV10's steps are 10% off measured ones in bilayers and 20% in thicker stacks, for BN and dichalcogenides. It puts MoS₂'s above those of WS₂, MoSe₂ and WSe₂, where the one study of all four puts it lowest. Barriers, binding energies and gaps weren't checked against measurements, and the one wall's width that was is 51% too large. "], "members": [{"member": "−4% strain", "r²SCAN+rVV10": 5.21, "LDA": 4.98}, {"member": "−2% strain", "r²SCAN+rVV10": 4.74, "LDA": 4.67}, {"member": "0% strain", "r²SCAN+rVV10": 4.55, "LDA": 4.34}, {"member": "+2% strain", "r²SCAN+rVV10": 4.21}, {"member": "+4% strain", "r²SCAN+rVV10": 3.86, "LDA": 3.66}]}]}